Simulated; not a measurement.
{"formula": "Ba2Ag6InAl", "space_group": "C2/m", "property": "relaxed structure and formation energy", "method": {"name": "r²SCAN", "program": "dft", "known_error": "On alloys and other crystals with few anions or none in our tests, it missed measured formation enthalpies by 0.05 eV per atom and volumes by 1.5% on average. Its competing phases and elements may have used any of our builds. Put on one zero, their energies agreed within 0.13 meV per atom in nine of ten, but about one magnetic run in fifty ended in another state."}, "notes": ["A learned potential took the relaxation's first steps, and DFT finished it. No distortion of lower symmetry was looked for, except any that an order of spins or orbitals brings, so the crystal may be unstable against one.", "The hull is built from a list of measured and predicted phases of these elements, in the same method. Most of those were relaxed by a learned potential and then loosely by DFT, which in a few left the potential's cell as it was.", "In our tests the cohesive energies of 22 transition metals missed by 0.4 eV per atom on average, and a compound carries its elements' errors in proportion.", "The states at the Fermi level are averaged over about 0.1 eV.", "A label such as Ag1 counts that element's sites, in the structure's order.", "The formation energy is relative to bcc Ba, fcc Ag, tetragonal In and fcc Al.", "Our list of phases has no other structure of this formula, so none was compared."], "values": {"formation_energy_eV_per_atom": -0.211, "energy_above_hull_meV_per_atom": 71, "cohesive_energy_eV_per_atom": 2.94, "band_gap_eV": 0.0, "states_at_fermi_level_per_eV_per_atom": 0.37, "unenhanced_sommerfeld_coefficient_mJ_per_K2_per_mol_of_atoms": 0.88, "density_g_per_cm3": 6.7, "volume_Å3_per_atom": 26.38, "magnetic_order": "none", "dimensions_of_bonding": 3, "is_polar": false, "nearest_neighbours_Å": {"Ag–Al": 2.59, "Ag–In": 2.77, "Ba–Ag": 3.48}, "neighbours": {"Ba": "11 Ag at 3.48 to 3.80 Å, 2 In at 3.94 Å, 2 Al at 4.01 Å and 2 Ba at 4.48 Å [1 more In at 4.46 Å]", "Ag1": "1 Al at 2.65 Å, 4 Ag (2 at 2.80 and 2 at 2.84 Å), 1 In at 2.81 Å and 3 Ba (2 at 3.48 and 1 at 3.76 Å) [2 more Ag at 3.70 Å]", "Ag2": "1 Al at 2.59 Å, 1 In at 2.77 Å, 4 Ag at 2.80 to 3.06 Å and 4 Ba at 3.55 to 3.80 Å", "In": "6 Ag (4 at 2.77 and 2 at 2.81 Å) and 4 Ba at 3.94 Å", "Al": "6 Ag (4 at 2.59 and 2 at 2.65 Å)"}, "lowest_mixture_of_other_formulas": [{"formula": "BaAg5", "space_group": "P6/mmm", "share_of_atoms": 0.5, "formation_energy_eV_per_atom": -0.164, "structure_is_from": "the Materials Project"}, {"formula": "BaAg3Al2", "space_group": "Cmcm", "share_of_atoms": 0.3, "formation_energy_eV_per_atom": -0.292, "structure_is_from": "OQMD"}, {"formula": "BaIn2", "space_group": "Imma", "share_of_atoms": 0.15, "formation_energy_eV_per_atom": -0.655, "structure_is_from": "the Materials Project"}, {"formula": "BaAg2", "space_group": "P6/mmm", "share_of_atoms": 0.05, "formation_energy_eV_per_atom": -0.291, "structure_is_from": "the Materials Project"}], "energy_above_that_mixture_meV_per_atom": 71}, "structure": {"cell": {"a": 12.873, "b": 6.111, "c": 8.697, "beta": 129.54}, "sites": [["Ba", "4i", 0.2535, 0, 0.8151], ["Ag", "4i", 0.2529, 0, 0.3823], ["Ag", "8j", 0.036, 0.2506, 0.2962], ["In", "2a", 0, 0, 0], ["Al", "2d", 0, 0.5, 0.5]], "relaxed_in": "r²SCAN", "before_relaxation": {"source": "a calculated one from the Alexandria database", "space_group": "C2/m", "cell": {"a": 12.981, "b": 6.191, "c": 8.786, "beta": 129.67}, "sites": [["Ba", "4i", 0.2551, 0, 0.8117], ["Ag", "4i", 0.253, 0, 0.3853], ["Ag", "8j", 0.0324, 0.2495, 0.2946], ["In", "2a", 0, 0, 0], ["Al", "2d", 0, 0.5, 0.5]]}}, "notes_on_the_results": {"notes": ["The BaAg₂ in the mixture lies 7 meV per atom below a measured form, which is in space group Imma (COD 2009180).", "No lower state came from starting with parallel spins."]}, "run_times": {"relaxation_and_ground_state": ["The learned potential PET-MAD, first guess at the structure, which DFT may not use (10 atoms): 16 s on 4 vCPUs (AMD EPYC).", "r²SCAN single point, 2 runs (10 atoms): 13 s (144 k-points, light settings) and 14 s (36 k-points, spin-polarised) on 4 vCPUs (AMD EPYC).", "r²SCAN single point, 3 runs (10 atoms): from 9 s (144 k-points, spin-polarised, light settings) to 12 s (360 k-points) on 16 vCPUs (AMD EPYC), summing to 31 s.", "r²SCAN relaxation (10 atoms, 144 k-points, 5 steps): 16 s on 16 vCPUs (AMD EPYC).", "r²SCAN single point with band energies (10 atoms, 180 k-points, bands at 258 k-points): 25 s on 16 vCPUs (AMD EPYC).", "Together these used 22 vCPU-minutes."]}}